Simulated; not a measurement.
{"formula": "CrHf2S4", "space_group": "C2/m", "property": "altermagnetism and spin splitting", "method": {"name": "r²SCAN", "program": "dft", "known_error": "Its classing of a given order agreed with a second analysis for all 137 antiferromagnets in our tests, so it is as sure as the calculated order and structure."}, "notes": ["The values leave out spin–orbit coupling.", "The remaining notes are on the crystal's structure and ground state.", "Without a U, r²SCAN can turn an insulating sulfide or selenide with moments into a metal, as r²SCAN did GaV₄S₈ in our tests, though most such metals had no gap in HSE06 either.", "r²SCAN can give a metal moments that are too large, or that the real one lacks, and can choose the wrong order.", "r²SCAN puts the magnetic metals Cr, Fe and Co too low in energy beside many of their compounds, so this crystal's energy above the hull may be too high."], "values": {"is_altermagnet": false, "largest_spin_moment_within_a_sphere_μB": 3.43}, "structure": {"cell": {"a": 13.626, "b": 3.556, "c": 6.157, "beta": 116.59}, "sites": [["Cr", "2a", 0, 0, 0], ["Hf", "4i", 0.2575, 0, 0.2537], ["S", "4i", 0.1223, 0, 0.7983], ["S", "4i", 0.3738, 0, 0.7131]], "relaxed_in": "r²SCAN", "starting_structure": "a guess, made by putting other elements into a known structure and scaling its cell"}, "ground_state": {"method": "r²SCAN", "program": "dft", "energy_above_hull_meV_per_atom": 27, "magnetic_order": "antiferromagnetic"}, "notes_on_the_results": {"notes": ["In the calculated order, spins are parallel out to 6.16 Å, and opposed in all of the Cr–Cr pairs at 7.04 Å and in all at 7.07 Å. The real crystal's pattern can be another.", "It isn't an altermagnet, since a translation takes one spin's atoms to the other's, which makes the two spins' bands the same at every k-point. None of the orders that were searched is one."]}}